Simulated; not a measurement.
{"formula": "RbLaS2", "space_group": "R-3m", "property": "large polarons", "method": {"name": "r²SCAN+rVV10, by Fröhlich's model and Feynman's solution of it, from the band masses, the Born charges and the vibrations at Γ, with the response to a field in r²SCAN", "program": "dft", "known_error": "In our tests on six simple semiconductors and halides, the electrons' coupling lay within 20% of the value that follows from measurements in five (listed by Devreese, arXiv:cond-mat/0004497) and was half of it in CuCl (whose measured phonon we took from memory), and holes, edges of d or f bands and compounds of Pb, Bi or Po weren't tested."}, "notes": ["Masses are in electron masses, at the polar phonons' energy from each band edge, and α is the Fröhlich coupling. The model leaves out short-range forces, which can trap a carrier whatever its α.", "Here k is in the reciprocal vectors of the cell that is given.", "The remaining notes are on the crystal's structure and ground state.", "The gap in r²SCAN+rVV10 is typically 20 to 30% too narrow, by our tests."], "values": {"electron_frohlich_coupling": 2.39, "electron_polaron_binding_meV": 83, "electron_polaron_mass_m_e": 1.1, "hole_frohlich_coupling": 3.16, "hole_polaron_binding_meV": 110, "hole_polaron_mass_m_e": 2.6, "mean_longitudinal_polar_phonon_meV": 34}, "structure": {"cell": {"a": 4.296, "c": 22.793}, "sites": [["Rb", "3a", 0, 0, 0], ["La", "3b", 0, 0, 0.5], ["S", "6c", 0, 0, 0.2337]], "relaxed_in": "r²SCAN+rVV10", "starting_structure": "a measured one from the Crystallography Open Database"}, "ground_state": {"method": "r²SCAN+rVV10", "program": "dft", "energy_above_hull_meV_per_atom": 0, "magnetic_order": "none"}, "notes_on_the_results": {"notes": ["ε∞ is 4.34 and ε₀ is 11.5, and 1/ε∞ − 1/ε₀, as a mean over directions, is 0.141. The longitudinal polar modes that screen most lie at about 35 meV.", "Electrons, at the zone-boundary point k = (0, 0.5, 1): the conductivity mass is 0.65, and α uses ⟨√m⟩² = 0.70. Summed over the polar modes, α is 2.39, and with a mean phonon of 34 meV the length √(ħ/2mω) is 12.7 Å. The polaron is bound by 83.0 meV, and its mass is 1.1. By direction and band, the masses run from about 0.48 to 1.7 or more, so one mass stands for them only roughly.", "Holes, at Γ: the conductivity mass is 1.2, and α uses ⟨√m⟩² = 1.2, over 2 bands. Summed over the polar modes, α is 3.16, and with a mean phonon of 33 meV the length √(ħ/2mω) is 9.7 Å. The polaron is bound by 110 meV, and its mass is 2.6. With the band's anisotropy, the coupling is taken to add to the polaron's mass as α = 3.51 would in a round band. The bands' mixing, which is left out, would make the polaron heavier. By direction and band, the masses run from about 0.38 to 3.6 or more, so one mass stands for them only roughly."]}, "run_times": {"this_property": ["r²SCAN+rVV10 finite-difference Γ-point phonons with their ground state (4 atoms, 81 k-points): 2.2 min on 4 vCPUs (AMD EPYC).", "r²SCAN DFPT permittivity and Born charges with their ground state (4 atoms, 81 k-points, 400-point k-mesh for the field's response in a reduced basis): 2.0 min on 4 vCPUs (Intel Xeon).", "r²SCAN+rVV10 single point with band energies, 5 runs (4 atoms, 81 k-points): from 6 s (bands at 15 k-points) to 8 s (bands at 98 k-points) on 4 vCPUs, summing to 34 s.", "Together these used 19 vCPU-minutes."]}}